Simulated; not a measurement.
{"formula": "Hg2SeBrCl", "space_group": "C2/m", "property": "spin–orbit splittings at the band edges", "method": {"name": "r²SCAN with spin–orbit coupling", "program": "dft", "known_error": "In our tests on 11 semiconductors with no atom heavier than tellurium, r²SCAN's split-off energies were typically 5% under the measured ones (in Carrier and Wei, arXiv:cond-mat/0403409), while its gaps are usually too narrow, and its spin splittings have had only one test against measurement (Sakano et al., arXiv:1205.3005)."}, "notes": ["The bands, and so the gap, were made self-consistent with spin–orbit coupling, with no atom moved.", "The crystal has an inversion, which with time reversal keeps every level twofold, so no band's spins are split.", "Coordinates of k are in the reciprocal axes of the conventional cell.", "The remaining notes are on the crystal's structure and ground state.", "The gap in r²SCAN+rVV10 is typically 20 to 30% too narrow, by our tests."], "values": {"r²SCAN_gap_without_the_coupling_eV": 1.7, "r²SCAN_gap_with_the_coupling_eV": 1.68, "valence_top_at": "near k = (0.99, 0, −0.01)", "conduction_bottom_at": "Γ", "valence_spin_splitting_meV": 0, "valence_spin_splitting_coefficient_α_eV_Å": 0, "conduction_spin_splitting_meV": 0, "conduction_spin_splitting_coefficient_α_eV_Å": 0}, "structure": {"cell": {"a": 13.376, "b": 4.423, "c": 10.617, "beta": 110.63}, "sites": [["Hg", "4i", 0.0699, 0, 0.3651], ["Hg", "4i", 0.3492, 0, 0.153], ["Se", "4i", 0.454, 0, 0.769], ["Br", "4i", 0.1685, 0, 0.6292], ["Cl", "4i", 0.1599, 0, 0.0545]], "relaxed_in": "r²SCAN+rVV10", "starting_structure": "a calculated one from the Alexandria database"}, "ground_state": {"method": "r²SCAN+rVV10", "program": "dft", "energy_above_hull_meV_per_atom": 56, "magnetic_order": "none"}, "notes_on_the_results": {"notes": ["Without the coupling, neither edge is a threefold level that lies clear of the other bands, so no split-off energy is given."]}, "run_times": {"this_property": ["r²SCAN single point, 2 runs (10 atoms): 12 s (30 k-points) and 32 s (144 k-points) on 4 vCPUs (Intel Xeon).", "r²SCAN single point with band energies (10 atoms, 30 k-points, bands at 86 k-points): 11 s on 16 vCPUs (Intel Xeon).", "r²SCAN single point with band energies (10 atoms, 30 k-points, bands at 10 k-points): 17 s on 4 vCPUs (Intel Xeon).", "r²SCAN+SOC single point with band energies (10 atoms, 30 k-points, with a search for the band edges over many further k-points): 26 s on 16 vCPUs (Intel Xeon).", "Together these used 14 vCPU-minutes."]}}